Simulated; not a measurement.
{"formula": "Sr3LaBiCu2HgO10", "space_group": "P1", "property": "orbital make-up of the electronic states", "method": {"name": "r²SCAN+U (U = 3 eV on Cu), with Löwdin's projections of the states", "program": "our DFT code", "known_error": "In our tests on eleven compounds of Cr to Ni, VASP's U, which acts on other orbitals than our DFT code's, gave the d states 1 to 9 points more of the valence edge, in one made the lowest empty state another band's, and moved the d states' centre up by up to 0.4 eV and the anion's p down by up to 0.6 in the five where those were compared, while another choice of orbitals often changes a share by 10 to 60% of itself."}, "notes": ["Our DFT code projects the states on free atoms' orbitals, made orthogonal by Löwdin's method, and our own script averages over energy, so counts and shares are approximate.", "A shell's centre is the mean energy of the middle 80% of its filled states, over all its element's atoms, and its marks are the means around their 10% and 90% points. Its count includes its share of the bonds, so a formally empty shell has one too.", "What a shell has below the lowest energy that is counted, as in the 2s bands of N, O and F, is left out, so its count can be short.", "Energies are from the Fermi level, and states are counted down to −12 eV, or −17 for Bi 6s and Hg 5d. A shell may have gaps between its marks, so its centre is a mean and needn't be a level. Weight in a distant band can pull a mark far out, and the centre too.", "The U lowers the filled states of the shell that it acts on and raises the empty ones, so these figures depend on its size.", "Densities of states are of both spins, and are converged to about 5%, except beside narrow peaks and in dips. Those at the Fermi level are averaged over about 0.1 eV, so beside a steep edge they take in its tail.", "The rest of the states lies in shells that aren't named, such as most elements' outer s, or in no orbital, as between the atoms. Most metals' empty p shells aren't projected on, so their neighbours' counts and shares take in part of that weight.", "The empty d shell of Sr is projected on for the shares, and not for the counts.", "The d shells of Sr and La are wide enough to take in part of the neighbours' states, so their weight in the filled states and at the Fermi level can be too high.", "The f shell of La is empty in the free atom, so its count is mixed in from other states, and its weight in the filled states and at the Fermi level depends much on the projection.", "These states are calculated without spin–orbit coupling, which would split Bi 6p and Hg 5d.", "The remaining notes are on the crystal's structure and ground state.", "r²SCAN+U can choose the wrong magnetic order, or give one to a crystal that really has none."], "caution": "The crystal's structure or ground state is in some doubt; see the notes after the results.", "structure": {"cell": {"a": 3.73, "b": 7.691, "c": 9.685, "alpha": 66.66, "beta": 89.94, "gamma": 89.96}, "sites": [["Sr", "1a", 0, 0, 0], ["Sr", "1a", 0.0001, 0.187, 0.6016], ["Sr", "1a", 1.0001, 0.703, 0.5966], ["La", "1a", 0.9986, 0.492, -0.002], ["Bi", "1a", 0.5308, 0.5943, 0.3031], ["Cu", "1a", 0.4994, 0.3476, 0.7916], ["Cu", "1a", 0.4994, 0.8446, 0.805], ["Hg", "1a", 0.4992, 0.0976, 0.3044], ["O", "1a", 0.4961, 0.2261, 0.0789], ["O", "1a", 0.4942, 0.7006, 0.0711], ["O", "1a", 0.4978, 0.9743, 0.5287], ["O", "1a", 0.4951, 0.4788, 0.5345], ["O", "1a", 0.4999, 0.0942, 0.8007], ["O", "1a", 0.4996, 0.589, 0.8132], ["O", "1a", 0.9805, 0.4127, 0.2983], ["O", "1a", 0.9826, 0.7771, 0.2988], ["O", "1a", 0.9993, 0.8308, 0.8129], ["O", "1a", 0.9994, 0.3489, 0.8072]], "relaxed_in": "r²SCAN+U (U = 3 eV on Cu)", "starting_structure": "a calculated one from the Materials Project"}, "values": {"filled_shells": {"La 5d": {"electrons_per_atom": 1.2, "centre_eV": -3.54, "lower_mark_eV": -5.9, "upper_mark_eV": -1.8}, "La 4f": {"electrons_per_atom": 0.2, "centre_eV": -2.67, "lower_mark_eV": -5.2, "upper_mark_eV": -1.3}, "Bi 6s": {"electrons_per_atom": 1.2, "centre_eV": -10.1, "lower_mark_eV": -10.7, "upper_mark_eV": -6.7}, "Bi 6p": {"electrons_per_atom": 1.2, "centre_eV": -4.91, "lower_mark_eV": -5.8, "upper_mark_eV": -3.4}, "Cu 3d": {"electrons_per_atom": 9.2, "centre_eV": -3.9, "lower_mark_eV": -5.8, "upper_mark_eV": -1.5}, "Hg 5d": {"electrons_per_atom": 9.7, "centre_eV": -6.97, "lower_mark_eV": -7.6, "upper_mark_eV": -5.2}, "O 2p": {"electrons_per_atom": 5.1, "centre_eV": -3.02, "lower_mark_eV": -5.7, "upper_mark_eV": -1.4}}, "states_at_the_fermi_level_per_eV_per_atom": 0.1, "mean_states_per_eV_per_atom_in_ranges_from_the_fermi_level": {"−1.5 to 0 eV": 0.32, "−0.3 to 0 eV": 0.073, "0 to 0.3 eV": 0.12, "0 to 1.5 eV": 0.081}, "shares_at_the_fermi_level_percent": {"O 2p": 66, "Cu 3d": 15, "Bi 6s": 11, "Bi 6p": 1, "the rest": 7}, "states_at_the_fermi_level_per_eV_per_atom_of_its_element": {"Sr 4d": 0.003, "La 5d": 0.004, "La 4f": 0.006, "Bi 6s": 0.2, "Bi 6p": 0.015, "Cu 3d": 0.14, "Hg 5d": 0.009, "O 2p": 0.12}}, "ground_state": {"method": "r²SCAN+U", "program": "our DFT code", "energy_above_hull_meV_per_atom": 14, "magnetic_order": "antiferromagnetic"}, "notes_on_the_results": {"notes": ["Within 1.5 eV of the Fermi level the density of states, per eV and atom and averaged over about 0.1 eV, is highest (1.06) at −1.40 eV. Unaveraged, it is under 0.002, as in a gap or a very light band, from about +1.12 to +1.32 eV.", "The remaining notes are on the crystal's structure and ground state.", "Learned potentials relaxed some other structures of this formula and put them higher, and DFT didn't calculate them, so one may still be lower.", "The electrons with a U may settle in several states, and this is the lowest that a search found in this cell.", "The crystal comes out as a metal with its U, which suits insulators: a U favours moments, and an order of charges or orbitals that would open a gap can be missed."]}, "run_times": {"this_property": ["Our DFT code, r²SCAN+U single point with density of states, 2 runs (36 atoms, 100 k-points, 720-point k-mesh for the density of states, spin-polarised): 18 to 25 min each on 16 vCPUs (Intel Xeon).", "Of these, the runs added for the analysis of the shells (methods run: r²SCAN+U) used 4.9 vCPU-hours.", "Of these, the runs added for the analysis of the Fermi level (methods run: r²SCAN+U) used 6.7 vCPU-hours.", "A calculation may also rest on runs that weren't added for it."]}}